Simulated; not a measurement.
{"formula": "SrMnC", "space_group": "P4/nmm", "property": "magnetic moments under pressure", "method": {"name": "r²SCAN+rVV10, from cells of slightly less and more volume with the shape and atoms relaxed, at 0 K", "program": "dft", "known_error": "In our tests of r²SCAN on three strongly magnetic metals, the net moment's fall with pressure was within 12% of the measured one in two of them, but three times too small in YFe₂, and in 29 crystals whose d ln m/d ln V was 1 or more, another meta-GGA found no magnetic order in half, and typically differed by a factor of two in the rest."}, "notes": ["Its molecules, chains or layers are only weakly bound to one another, so the modulus, and any slope per GPa, is rough.", "The remaining notes are on the crystal's structure and ground state.", "r²SCAN+rVV10 can give a metal moments that are too large, or that the real one lacks, and can choose the wrong order."], "structure": {"origin_choice": 2, "cell": {"a": 3.482, "c": 9.015}, "sites": [["Sr", "2c", 0.25, 0.25, 0.2975], ["Mn", "2a", 0.75, 0.25, 0], ["C", "2c", 0.25, 0.25, 0.8884]], "relaxed_in": "r²SCAN+rVV10", "starting_structure": "a calculated one from the Alexandria database"}, "values": {"log_moment_slope_with_log_volume": 0.4, "hydrostatic_bulk_modulus_GPa": 65.6}, "ground_state": {"method": "r²SCAN+rVV10", "program": "dft", "energy_above_hull_meV_per_atom": 47, "magnetic_order": "antiferromagnetic"}, "notes_on_the_results": {"notes": ["With 2% less and more volume (steps of 0.02 in ln V), and the shape and atoms relaxed, in the same magnetic order, the pressure changes by +1.37 and −1.25 GPa, which is a bulk modulus of 65.6 GPa. Each 1% of volume changes a by 0.23% and c by 0.53%.", "The integral of the spin density's size, which is 0.89 μB per atom, changes by −0.80% when squeezed and by +0.80% when stretched, so d ln m/d ln V is 0.40."]}, "run_times": {"this_property": ["r²SCAN+rVV10 relaxation in a fixed cell, 5 runs (12 atoms, 392 k-points, spin-polarised): from 18 s (2 steps) to 79 s (3 steps) on 16 vCPUs (Intel Xeon), summing to 2.9 min."]}}